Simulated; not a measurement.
{"formula": "NaSiON", "space_group": "Pca2_1", "property": "spin–orbit splittings at the band edges", "method": {"name": "r²SCAN with spin–orbit coupling", "program": "dft", "known_error": "In our tests on 11 semiconductors with no atom heavier than tellurium, r²SCAN's split-off energies were typically 5% under the measured ones (in Carrier and Wei, arXiv:cond-mat/0403409), while its gaps are usually too narrow, and its spin splittings have had only one test against measurement (Sakano et al., arXiv:1205.3005)."}, "notes": ["The bands, and so the gap, were made self-consistent with spin–orbit coupling, with no atom moved.", "The remaining notes are on the crystal's structure and ground state.", "The gap in r²SCAN is typically 20 to 30% too narrow, by our tests."], "structure": {"cell": {"a": 5.331, "b": 7.177, "c": 4.813}, "sites": [["Na", "4a", 0.0593, 0.1318, 0], ["Si", "4a", 0.0866, 0.6045, 0.0377], ["O", "4a", 0.0026, 0.8171, 0.9895], ["N", "4a", 0.1203, 0.5565, 0.3915]], "relaxed_in": "r²SCAN", "starting_structure": "a guess, made by putting other elements into another crystal's structure, and relaxing or resizing it with learned potentials"}, "values": {"r²SCAN_gap_without_the_coupling_eV": 4.74, "r²SCAN_gap_with_the_coupling_eV": 4.74, "valence_top_at": "Γ", "conduction_bottom_at": "Γ", "valence_spin_splitting_meV": 0, "valence_spin_splitting_coefficient_α_eV_Å": "under 0.05", "conduction_spin_splitting_meV": 0, "conduction_spin_splitting_coefficient_α_eV_Å": "under 0.05"}, "ground_state": {"method": "r²SCAN", "program": "dft", "energy_above_hull_meV_per_atom": 0, "magnetic_order": "none"}, "notes_on_the_results": {"notes": ["Without the coupling, neither edge is a threefold level that lies clear of the other bands, so no split-off energy is given.", "Spins at the valence edge: the band's two branches lie within 1 meV of each other. Near Γ they have no splitting that is linear in k, or one with a coefficient under 0.05 eV Å. The fit gives about 0.010, which is too small to be resolved here.", "Spins at the conduction edge: the band's two branches lie within 1 meV of each other. Near Γ they have no splitting that is linear in k, or one with a coefficient under 0.05 eV Å."]}, "run_times": {"this_property": ["r²SCAN+SOC single point with band energies (16 atoms, 72 k-points, with a search for the band edges over many further k-points): 50 s on 16 vCPUs (Intel Xeon)."]}}